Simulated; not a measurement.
{"defect": "a dangling bond on Ga, backed by three N", "passivant": "S", "place": "0.7 Å into the GaN from interface 1, the Ga face, (0001), of GaN under SiO₂", "stack": "SiO₂ on the polar faces of GaN", "series": ["one dangling bond's passivants (at H155, a dangling bond on Ga, backed by three N) in a stack of SiO₂ on the polar faces of GaN, by the passivant"], "model": "The clean cell has 266 atoms and is 11.5 × 11.5 Å in the plane. It repeats 12 Å of GaN and 13 Å of amorphous SiO₂, with no vacuum. In the plane the GaN has r²SCAN's lattice constant (a = 3.184 Å). The film is one small, fully bonded network of about 2.3 g/cm³, which stands in for the glass. Interface 1 has 12 Ga–O bonds to the film. Interface 2 has seven N–Si and four N–Ga bonds to the film, with four Ga atoms in the film beside it. Both faces' bonding was chosen by counting electrons, to fill every bond and to offset the crystal's polarisation. The cell has one threefold Ga atom and three threefold O atoms. The cell is one of 48 networks that were annealed by switching bonds under a model of springs, with six H atoms on chosen sorts of site. The learned potential PET-MAD relaxed the lowest, and r²SCAN chose among eight for a low energy, a clean gap, a small field in the channel and a usual density. The cell was aged until 47 anneals and pushes with PET-MAD proposed nothing that r²SCAN put 0.01 eV lower. r²SCAN then relaxed its atoms and its period. A real interface has many local structures, and this is only one.", "method": "Plane-wave PAW DFT in our DFT code, with waves that fade out about a cutoff of 510 eV and end at 561, the one k-point (¼, ¼, ¼) and 0.01 eV of Gaussian smearing. The meta-GGA r²SCAN and the screened hybrid HSE06 each relaxed all the atoms, at a fixed lattice. The learned potential PET-MAD, which knows no charge, relaxed 12 starts of the bare defect and 46 with the passivant, and proposed their forms. Rough neutral single points, and then the relaxed states' orbitals, suggested which charges could be stable with the Fermi level between about -1.0 and 4.8 eV on HSE06's scale below. No charge past ±4 was tried, nor past ±2 in a cell that differs from the clean one only by an O atom or an added H. This case is an exception, as its search went on to +5. r²SCAN relaxed the likeliest forms, and any that were built by rule, with the charge +1, 0 or −1 when bare and +3, +2, +1, 0 or −1 with the passivant. In each charge that the passivated one held, it also relaxed any new form among the lowest two that another learned potential found from those forms and 32 or more distortions. For the passivated defect that search had two rounds, whose starts and forms are counted together, repeats included. The second had more and other distortions, and handed up to twice as many forms to r²SCAN. In the end, in the model of the images, one Gaussian and its dipole were replaced, unless that gave a lower energy, by three Gaussian charges of either sign, at the defect's centre and 4 Å above and below it, which add up to its own and are fitted to the far atoms' potential. The forms were then ranked again. HSE06 relaxed the lowest of them, and further starts. Each charge's lowest state was then solved again with a free spin and a search for lower electronic states. A charge counts only if it stays at the defect, and its periodic images are removed by this study's own solution of Komsa and Pasquarello's model for layered dielectrics. The single points are only of the charges that HSE06 holds. So small a cell can't show a shallow level. A layer's band edges are calculated apart, in the same functional on a k-mesh, and lined up by the potential at its inner atoms. They are the bulk material's, and lack a thin layer's confinement, though a monolayer's are those of the lone sheet. A crystal's have r²SCAN's shift from spin–orbit coupling, which nothing else has, and a glass's lie in the tails of its bands. No energy has vibrations or temperature.", "known_errors": "Against 10 measured activation energies of H₂'s reaction with dangling bonds and of the H's loss, with zero-point terms, HSE06 was 0.35 eV off on average (16% of their size). That missed our marks, but beat predicting no change between like cases. The others' mean misses were: HISS 0.36 eV (17%), r²SCAN 0.39 eV (18%). At the Si and Ge of a channel, its barriers counted from H₂ in the gas were on average 0.33 eV too low (21%), and its energies to free an H atom 0.48 eV too high (18%). Some of the measured barriers count from H₂ dissolved in the oxide, which could move that first error by 0.1 eV (6%) either way. Those are all in Si, SiGe, SiC or SiO₂, and no other material's, passivant's or step's energy was checked. r²SCAN's anharmonic X–H stretches were on average 2.6% from 12 measured ones, some of them on free surfaces. That failed our check, as it did no better between like cases than predicting no change. Against 10 measured levels of dangling bonds at Si and SiC under SiO₂, HSE06 was 0.58 eV off on average (28% of the gap). That failed our check, as it did no better between like cases than predicting no change. On Si its +1/0 levels were on average 0.31 eV too low (28%), and its 0/−1 levels 0.13 eV too high (12%). On SiC those of a C adatom over a second-layer C, which may not be the measured centre, were 2.01 eV too high (62%). On the hollow site, which was tried afterwards, its +1/0 level was 0.43 eV too low (13%), and its 0/−1 level 0.92 eV too high (28%). Against 46 measured levels of main-group defects in bulk crystals, placed in the middle of such stacks' channels, HSE06 gave a value for 43, and was 0.13 eV off on average (7% of the gap). That missed our marks, but beat predicting no change between like cases. Against 24 measured levels of transition metals placed likewise, HSE06 was 0.18 eV off on average (13% of the gap). That passed our check. Against 9 measured levels in insulators, which are less surely assigned, HSE06 gave a value for 7, and was 0.54 eV off on average (8% of the insulator's calculated gap), mostly too low. That missed our marks, but beat predicting no change between like cases. Against 36 measured valence offsets at insulators, HSE06 was 0.73 eV off on average (36% of their size), mostly too low. That missed our marks, but beat predicting no change between like cases. HSE06's isotropic hyperfine couplings were a median of 22% from 9 measured ones. That missed our marks, but beat predicting no change between like cases. This stack's HSE06 barrier for holes from GaN into amorphous SiO₂, at its (0001) face, is 1.16 eV (53%) under the median of 4 laboratories' measurements, which span 1.4 eV. This stack's HSE06 barrier for holes from GaN into amorphous SiO₂, at its (000-1) face, is 1.60 eV (60%) under the median of 2 laboratories' measurements, which span 1.1 eV. This stack's HSE06 barrier for electrons from GaN into amorphous SiO₂, at its (0001) face, is 0.31 eV (11%) over one laboratory's measurement. This stack's HSE06 barrier for electrons from GaN into amorphous SiO₂, at its (000-1) face, is 1.10 eV (52%) over one laboratory's measurement. A 4×4 k-mesh moved r²SCAN's formation energies of seven defects by up to 0.03 eV (about 1%) in a stack on Si that is 12 Å wide, and a Si vacancy's by 0.18 eV (about 5%) in one of 11 Å. The search for forms had one round unless the method says two, and it can miss a lower one, above all in a glass. After one round, a harder search put some charge over 0.1 eV lower in r²SCAN in 18 of 70 random defects, by 0.55 eV on average (19% of those formation energies) and up to 1.3. After two, a third round did so in 8 of 50 others, by 0.47 eV on average (23% of those formation energies) and up to 1.0. A state with fewer than two unpaired electrons had our DFT code's light search for lower electronic states, and its standard one lowered none of 180 such states. In 139 defects, VASP's r²SCAN levels on the same structures differed by 0.02 eV on average (0.8% of the first layer's HSE06 gap). In 73 cases drawn at random, a wider search from another seed found a passivated form over 0.1 eV lower in r²SCAN for 21, by up to 3.44 eV (74% of its binding energy). In 69 cases, VASP's r²SCAN binding energy on the same structures differed by 0.03 eV on average (0.5%).", "notes": ["The stack was built round an H atom at this site, so a larger passivant may have less room than one that was there as the insulator grew.", "In each charge the search preferred forms in which the passivant stays as a cap on that atom. One with other bonds can be lower.", "In HSE06 the passivant isn't only a cap, as it also bonds to other atoms: in charge +3, O152 and O259; in charge +2, O152; in charge +1, Ga149 and O154; in charge 0, Ga149; in charge −1, Ga142 and Ga149. Such a charge's energies aren't those of one bond.", "In HSE06's charge +5 the passivant has left the defect's own atoms, and bonds to O152, O223 and O259.", "In HSE06's charge +4 the passivant has left the defect's own atoms, and bonds to O152, O223 and O259.", "Where a charge has rebonded, that goes into its binding and reaction energies too.", "At a level outside the gap of GaN, one of the two charges would in time give its carrier to those bands. It stays at the defect here, since this thin cell's gap is wider or its own atoms hold it.", "With the passivant: In HSE06's charge +5 and +4 every held start rebonded, so that the defect left the site at which it was made, or spread into the glass. A level to a charge that stayed includes that rearrangement, which needn't be undone when the carrier returns.", "With the passivant: In HSE06 these atoms have left their sites in the clean stack, by up to 1.6 Å: in charge +3, O152. The energies and levels of such a charge include that rearrangement.", "With the passivant: In HSE06's charge +5 and +4 the defect's rebonding has left Si198 short of a bond, about 4 Å away and 3.8 Å into the amorphous SiO₂ from interface 1, the Ga face, (0001), of GaN under SiO₂. A carrier on such an atom counts as staying at the defect, but the place given doesn't follow it there.", "With the passivant: The defect may have further levels in its own layer's wider gap, since a charge whose orbital lies in the bands of GaN can't be kept on it here.", "With the passivant: In charge +5 it lies 0.6 Å into the amorphous SiO₂ from interface 1, the Ga face, (0001), of GaN under SiO₂.", "With the passivant: In charge +4 it lies 0.8 Å into the amorphous SiO₂ from interface 1, the Ga face, (0001), of GaN under SiO₂.", "With the passivant: In charge +3 it lies 0.5 Å into the amorphous SiO₂ from interface 1, the Ga face, (0001), of GaN under SiO₂."], "conventions": "Edges, levels and orbitals count from each functional's own valence edge of GaN, where that layer comes nearest to the bare defect. A built-in field makes that edge vary with depth, which moves any energy that changes the charge. A binding energy is what it takes to remove the passivant, and a reaction energy is negative where passivation gives energy off. A solid element has its r²SCAN structure, a dense k-mesh, and no spin unless it's Cr, Mn, Fe, Co or Ni. An energy at an edge or at mid-gap has the Fermi level there in GaN, and each defect in its lowest held charge. Atoms keep their numbers in the clean stack, added ones follow those, and z runs across the layers. Each near atom is at its periodic image nearest the defect, so a bond may cross the cell's edge. An IAO charge is an atom's charge in our DFT code's intrinsic atomic orbitals.", "band_edges_eV": {"HSE06": {"GaN": {"valence": 0.0, "conduction": 3.21}, "amorphous SiO₂": {"valence": -1.03, "conduction": 6.44}}, "HISS": {"GaN": {"valence": 0.0, "conduction": 4.06}, "amorphous SiO₂": {"valence": -1.33, "conduction": 7.21}}, "TASK": {"GaN": {"valence": 0.0, "conduction": 3.11}, "amorphous SiO₂": {"valence": -0.91, "conduction": 7.58}}, "r²SCAN": {"GaN": {"valence": 0.0, "conduction": 2.36}, "amorphous SiO₂": {"valence": -0.76, "conduction": 5.6}}, "G₀W₀ from HSE06, in the bulk crystal, on HSE06's scale, with no like correction to the defect's levels": {"known_error": "G₀W₀'s edges aren't shown to be better than the hybrids'. It has no vertex terms or vibrations, its gap of Si is 1.41 eV, or 26% over the 1.12 measured at room temperature, and a start from r²SCAN made seven crystals' gaps 6 to 15% narrower.", "GaN": {"valence": -0.8, "conduction": 3.11}}}, "binding_energy_eV": {"against a free S atom": {"with both in charge +1": {"HSE06": 2.67, "HISS": 2.6, "r²SCAN": 2.87}, "with both in charge 0": {"HSE06": 3.46, "HISS": 3.48, "r²SCAN": 3.7}, "with both in charge −1": {"HSE06": 5.58, "HISS": 5.72, "r²SCAN": 5.66}, "at the valence edge": {"HSE06": 2.67, "HISS": 2.78, "r²SCAN": 2.87}, "at mid-gap": {"HSE06": 2.67, "HISS": 2.6, "r²SCAN": 2.87}, "at the conduction edge": {"HSE06": 5.02, "HISS": 5.36, "r²SCAN": 4.94}}}, "reaction_energy_at_mid-gap_eV": {"exchanging atoms with orthorhombic S₈": {"HSE06": 0.17, "HISS": 0.09, "r²SCAN": 0.07}, "from H₂S, giving off H₂": {"HSE06": 0.6, "HISS": 0.59, "r²SCAN": 0.36}}, "effect on the gap of GaN": {"bare, it has a deep level in the gap; with the passivant, it has a deep level in the gap": ["HSE06", "HISS", "TASK", "r²SCAN"]}, "lowest_held_charges_as_the_Fermi_level_rises_through_that_gap": {"bare": {"HSE06": ["+1", "0"], "HISS": ["+1", "0"], "TASK": ["+1", "0"], "r²SCAN": ["+1", "0"]}, "passivated": {"HSE06": ["+1", "−1"], "HISS": ["+2", "+1", "−1"], "TASK": ["+1", "−1"], "r²SCAN": ["+1", "−1"]}}, "charge_transition_levels_eV": {"bare": {"+1/0": {"HSE06": 2.99, "HISS": 3.47, "TASK": 2.43, "r²SCAN": 2.29}, "0/−1": {"HSE06": 3.77, "HISS": 4.41, "TASK": 3.54, "r²SCAN": 3.09}}, "passivated": {"+4/+3, which are never the lowest together in HSE06": {"HSE06": -2.59, "HISS": -2.27, "TASK": -2.98}, "+3/+2": {"HSE06": -0.33, "TASK": -1.13}, "+2/+1": {"HSE06": -0.24, "HISS": 0.18, "TASK": -0.94, "r²SCAN": -0.74}, "+1/0, which are never the lowest together in HSE06": {"HISS": 2.59, "TASK": 1.5, "r²SCAN": 1.47}, "+1/−1": {"HSE06": 1.93, "HISS": 2.38, "TASK": 1.22, "r²SCAN": 1.3}, "0/−1, which are never the lowest together in HSE06": {"HSE06": 1.66, "TASK": 0.94, "r²SCAN": 1.13}}}, "agreement_of_the_functionals": {"spread_of_the_binding_energy_at_mid-gap": "0.27 eV, or 10% of HSE06's binding energy", "all_give_the_reaction_with_the_elements_one_sign": true}, "bare_at_mid-gap_in_HSE06": [{"charge": "+1", "net_spin_moment_mu_B": 0, "atoms": [{"atom": "Ga141", "bonds_angstrom": {"N125": 1.851, "N123": 1.861, "N126": 1.874}, "bond_angles_degrees": [115.2, 116.8, 118.6], "iao_charge": 0.98, "iao_charge_in_the_clean_stack": 0.65}], "largest_move_of_a_host_atom_angstrom": {"within 5 Å": 0.41, "beyond": 0.13}, "included_correction_for_periodic_images_eV": 0.13}], "passivated_in_HSE06": [{"charge": "+5", "net_spin_moment_mu_B": 0, "atoms": [{"atom": "S267", "bonds_angstrom": {"O152": 1.52, "O259": 1.529, "O223": 1.554}, "bond_angles_degrees": [99.3, 103.7, 104.3], "iao_charge": 1.72}, {"atom": "Ga141", "bonds_angstrom": {"N125": 1.858, "N126": 1.869, "N123": 1.876}, "bond_angles_degrees": [117.2, 117.8, 118.6], "iao_charge": 0.92, "iao_charge_in_the_clean_stack": 0.65}, {"atom": "Ga136", "bonds_angstrom": {"N129": 1.864, "N122": 1.886, "N121": 1.889}, "bond_angles_degrees": [116.0, 117.3, 120.5], "iao_charge": 0.98, "iao_charge_in_the_clean_stack": 0.96}, {"atom": "O153", "bonds_angstrom": {"Si185": 1.619, "Ga150": 1.84}, "bond_angles_degrees": [116.8], "iao_charge": -0.87, "iao_charge_in_the_clean_stack": -0.81}, {"atom": "Ga146", "bonds_angstrom": {"N130": 1.873, "N128": 1.878, "N133": 1.896}, "bond_angles_degrees": [117.4, 118.3, 119.1], "iao_charge": 0.98, "iao_charge_in_the_clean_stack": 0.94}, {"atom": "O247", "bonds_angstrom": {"Si201": 1.561, "Ga148": 1.821}, "bond_angles_degrees": [161.1], "iao_charge": -0.9, "iao_charge_in_the_clean_stack": -0.87}, {"atom": "Ga148", "bonds_angstrom": {"O247": 1.821, "N122": 1.911, "N130": 1.923, "N123": 1.949}, "bond_angles_degrees": [91.6, 107.9, 109.1, 111.0, 114.9, 121.2], "iao_charge": 0.98, "iao_charge_in_the_clean_stack": 0.96}, {"atom": "O152", "bonds_angstrom": {"S267": 1.52, "Si201": 1.717}, "bond_angles_degrees": [118.5], "iao_charge": -0.79, "iao_charge_in_the_clean_stack": -0.81}], "new_bonds_angstrom": {"Ga148–O247": 1.82, "O152–S267": 1.52, "Si203–O221": 1.73, "O223–S267": 1.55, "O259–S267": 1.53}, "broken_bonds_angstrom": {"Ga136–O153": 3.13, "Ga146–O247": 3.58, "Ga148–O152": 4.31, "Ga149–O152": 5.02, "Si198–O259": 3.28, "Si203–O223": 3.47}, "largest_move_of_a_host_atom_angstrom": {"within 5 Å": 3.05, "beyond": 0.69}, "localised_orbitals": [{"eV": 2.77, "spin": "both", "filling": 0.0, "share_on_the_near_atoms": 0.58, "largest_shares": {"Ga141": 0.22, "S267": 0.07, "Ga149": 0.06, "Ga136": 0.06}}], "included_correction_for_periodic_images_eV": 3.77}, {"charge": "+4", "net_spin_moment_mu_B": 1, "atoms": [{"atom": "S267", "bonds_angstrom": {"O259": 1.541, "O152": 1.546, "O223": 1.564}, "bond_angles_degrees": [98.0, 102.6, 105.5], "iao_charge": 1.7}, {"atom": "Ga141", "bonds_angstrom": {"N125": 1.95, "N126": 1.972, "N123": 1.995}, "bond_angles_degrees": [106.8, 108.1, 108.3], "iao_charge": 0.55, "iao_charge_in_the_clean_stack": 0.65}, {"atom": "Ga136", "bonds_angstrom": {"N129": 1.868, "N122": 1.879, "N121": 1.888}, "bond_angles_degrees": [115.9, 117.7, 120.1], "iao_charge": 0.97, "iao_charge_in_the_clean_stack": 0.96}, {"atom": "O153", "bonds_angstrom": {"Si185": 1.614, "Ga150": 1.841}, "bond_angles_degrees": [117.4], "iao_charge": -0.87, "iao_charge_in_the_clean_stack": -0.81}, {"atom": "Ga146", "bonds_angstrom": {"N130": 1.875, "N128": 1.877, "N133": 1.896}, "bond_angles_degrees": [117.5, 118.3, 119.1], "iao_charge": 0.97, "iao_charge_in_the_clean_stack": 0.94}, {"atom": "O247", "bonds_angstrom": {"Si201": 1.562, "Ga148": 1.83}, "bond_angles_degrees": [162.8], "iao_charge": -0.89, "iao_charge_in_the_clean_stack": -0.87}, {"atom": "Ga148", "bonds_angstrom": {"O247": 1.83, "N122": 1.92, "N123": 1.928, "N130": 1.939}, "bond_angles_degrees": [96.2, 109.3, 109.3, 109.7, 115.1, 116.9], "iao_charge": 0.97, "iao_charge_in_the_clean_stack": 0.96}, {"atom": "O152", "bonds_angstrom": {"S267": 1.546, "Si201": 1.722}, "bond_angles_degrees": [110.6], "iao_charge": -0.79, "iao_charge_in_the_clean_stack": -0.81}], "new_bonds_angstrom": {"Ga148–O247": 1.83, "O152–S267": 1.55, "Si203–O221": 1.73, "O223–S267": 1.56, "O259–S267": 1.54}, "broken_bonds_angstrom": {"Ga136–O153": 3.16, "Ga146–O247": 3.72, "Ga148–O152": 4.41, "Ga149–O152": 5.09, "Si198–O259": 3.31, "Si203–O223": 3.39}, "largest_move_of_a_host_atom_angstrom": {"within 5 Å": 3.15, "beyond": 0.71}, "hirshfeld_spins": {"Ga141": 0.44, "S267": 0.11, "N125": 0.08}, "hyperfine_couplings_MHz": [{"atom": "Ga141", "isotope": "Ga-69", "isotropic": 2927.8, "principal_values": [2828.4, 2830.5, 3124.5]}, {"atom": "S267", "isotope": "S-33", "isotropic": 125.1, "principal_values": [114.2, 121.4, 139.8]}, {"atom": "N125", "isotope": "N-14", "isotropic": 36.1, "principal_values": [32.2, 32.3, 43.8]}, {"atom": "N126", "isotope": "N-14", "isotropic": 31.9, "principal_values": [28.8, 28.9, 38.1]}], "localised_orbitals": [{"eV": 1.04, "spin": "up", "filling": 1.0, "share_on_the_near_atoms": 0.88, "largest_shares": {"Ga141": 0.42, "S267": 0.1, "N125": 0.09, "N126": 0.07}}, {"eV": 3.04, "spin": "down", "filling": 0.0, "share_on_the_near_atoms": 0.6, "largest_shares": {"Ga141": 0.25, "S267": 0.09, "N125": 0.05, "Ga146": 0.04}}], "included_correction_for_periodic_images_eV": 2.34}, {"charge": "+3", "net_spin_moment_mu_B": 0, "atoms": [{"atom": "S267", "bonds_angstrom": {"O152": 1.579, "O259": 1.712, "Ga141": 2.623}, "bond_angles_degrees": [91.9, 100.3, 114.2], "iao_charge": 0.95}, {"atom": "Ga141", "bonds_angstrom": {"N125": 1.886, "N126": 1.916, "N123": 1.934, "S267": 2.623}, "bond_angles_degrees": [94.9, 106.4, 111.1, 112.8, 113.8, 116.6], "iao_charge": 0.81, "iao_charge_in_the_clean_stack": 0.65}, {"atom": "Ga148", "bonds_angstrom": {"N130": 1.894, "N122": 1.921, "N123": 1.929, "O247": 2.239}, "bond_angles_degrees": [75.2, 91.7, 110.8, 111.5, 119.3, 146.3], "iao_charge": 0.95, "iao_charge_in_the_clean_stack": 0.96}, {"atom": "O152", "bonds_angstrom": {"S267": 1.579, "Si201": 1.711}, "bond_angles_degrees": [125.7], "iao_charge": -0.76, "iao_charge_in_the_clean_stack": -0.81}, {"atom": "Ga149", "bonds_angstrom": {"N133": 1.876, "N135": 1.879, "N123": 1.893}, "bond_angles_degrees": [114.6, 118.7, 120.7], "iao_charge": 0.97, "iao_charge_in_the_clean_stack": 0.98}], "new_bonds_angstrom": {"Ga141–S267": 2.62, "Ga148–O247": 2.24, "O152–S267": 1.58, "O259–S267": 1.71}, "broken_bonds_angstrom": {"Ga148–O152": 2.63, "Ga149–O152": 3.78}, "largest_move_of_a_host_atom_angstrom": {"within 5 Å": 1.64, "beyond": 0.37}, "localised_orbitals": [{"eV": 2.47, "spin": "both", "filling": 0.0, "share_on_the_near_atoms": 0.56, "largest_shares": {"S267": 0.24, "O259": 0.08, "Ga149": 0.08, "Ga141": 0.06}}], "included_correction_for_periodic_images_eV": 1.44}, {"charge": "+2", "net_spin_moment_mu_B": 1, "atoms": [{"atom": "S267", "bonds_angstrom": {"O152": 1.643, "Ga141": 2.45}, "bond_angles_degrees": [96.6], "iao_charge": 0.62}, {"atom": "Ga141", "bonds_angstrom": {"N125": 1.896, "N126": 1.925, "N123": 1.941, "S267": 2.45}, "bond_angles_degrees": [87.3, 110.5, 110.8, 112.1, 115.0, 118.9], "iao_charge": 0.79, "iao_charge_in_the_clean_stack": 0.65}, {"atom": "Ga149", "bonds_angstrom": {"N133": 1.869, "N135": 1.874, "N123": 1.889}, "bond_angles_degrees": [114.9, 117.8, 122.2], "iao_charge": 0.95, "iao_charge_in_the_clean_stack": 0.98}, {"atom": "O152", "bonds_angstrom": {"S267": 1.643, "Si201": 1.757, "Ga148": 2.143}, "bond_angles_degrees": [114.8, 120.7, 122.9], "iao_charge": -0.67, "iao_charge_in_the_clean_stack": -0.81}], "new_bonds_angstrom": {"Ga141–S267": 2.45, "O152–S267": 1.64}, "broken_bonds_angstrom": {"Ga149–O152": 3.23}, "largest_move_of_a_host_atom_angstrom": {"within 5 Å": 0.85, "beyond": 0.23}, "hirshfeld_spins": {"S267": 0.67, "O152": 0.14}, "hyperfine_couplings_MHz": [{"atom": "S267", "isotope": "S-33", "isotropic": 31.7, "principal_values": [-51.8, -45.7, 192.8]}, {"atom": "O152", "isotope": "O-17", "isotropic": -22.6, "principal_values": [-74.9, 3.4, 3.8]}, {"atom": "O259", "isotope": "O-17", "isotropic": -40.7, "principal_values": [-64.6, -28.8, -28.7]}, {"atom": "Ga141", "isotope": "Ga-69", "isotropic": -39.6, "principal_values": [-43.6, -38.3, -36.9]}], "localised_orbitals": [{"eV": 0.93, "spin": "down", "filling": 0.0, "share_on_the_near_atoms": 0.95, "largest_shares": {"S267": 0.63, "O152": 0.14}}], "included_correction_for_periodic_images_eV": 0.55}, {"charge": "+1", "net_spin_moment_mu_B": 0, "atoms": [{"atom": "S267", "bonds_angstrom": {"O154": 1.785, "Ga141": 2.389, "Ga149": 2.492}, "bond_angles_degrees": [74.9, 93.2, 105.5], "iao_charge": 0.34}, {"atom": "Ga141", "bonds_angstrom": {"N125": 1.913, "N123": 1.925, "N126": 1.96, "S267": 2.389}, "bond_angles_degrees": [86.2, 98.1, 107.5, 110.0, 113.6, 139.8], "iao_charge": 0.79, "iao_charge_in_the_clean_stack": 0.65}, {"atom": "Ga136", "bonds_angstrom": {"N129": 1.866, "N122": 1.885, "N121": 1.906}, "bond_angles_degrees": [114.3, 116.8, 120.2], "iao_charge": 0.97, "iao_charge_in_the_clean_stack": 0.96}, {"atom": "O153", "bonds_angstrom": {"Si185": 1.634, "Ga150": 1.842}, "bond_angles_degrees": [114.5], "iao_charge": -0.87, "iao_charge_in_the_clean_stack": -0.81}, {"atom": "Ga149", "bonds_angstrom": {"N123": 1.923, "N135": 1.934, "N133": 1.946, "S267": 2.492}, "bond_angles_degrees": [83.4, 97.5, 109.4, 111.3, 111.6, 140.0], "iao_charge": 0.84, "iao_charge_in_the_clean_stack": 0.98}, {"atom": "O152", "bonds_angstrom": {"Si201": 1.633, "Ga148": 1.858}, "bond_angles_degrees": [123.5], "iao_charge": -0.86, "iao_charge_in_the_clean_stack": -0.81}], "new_bonds_angstrom": {"Ga141–S267": 2.39, "Ga149–S267": 2.49, "O154–S267": 1.79}, "broken_bonds_angstrom": {"Ga136–O153": 2.99, "Ga149–O152": 2.89}, "largest_move_of_a_host_atom_angstrom": {"within 5 Å": 0.72, "beyond": 0.39}, "included_correction_for_periodic_images_eV": 0.12, "near_atoms_angstrom": {"S267": [-0.52, 0.4, 0.94], "Ga141": [0.77, -0.23, -0.98], "N123": [-0.9, -0.78, -1.76], "O154": [0.23, 2.02, 1.03], "Ga149": [-2.11, 0.5, -0.98], "O152": [-1.49, -1.78, 0.69], "N126": [1.34, 1.56, -1.52], "Ga142": [0.02, 2.81, -0.85], "N125": [2.15, -1.45, -1.47], "Ga148": [-1.4, -2.49, -1.02], "O219": [2.07, 0.62, 2.34], "N135": [-1.7, 2.31, -1.55], "Si178": [1.25, 1.98, 2.41], "Ga138": [1.7, -3.27, -0.86], "Si201": [-2.77, -1.99, 1.69], "Ga108": [-0.91, -0.76, -3.64], "O260": [-2.82, -0.71, 2.69], "Ga111": [1.31, 1.53, -3.52], "Ga143": [3.89, -1.0, -0.65], "N122": [-0.07, -3.79, -1.55], "N133": [-3.94, 0.02, -1.42], "Ga110": [2.18, -1.49, -3.45], "O153": [-2.29, 4.02, 0.7], "Ga150": [-3.0, 3.62, -0.95], "N121": [0.5, 4.63, -1.34], "Ga136": [-0.49, -5.59, -1.2], "Si185": [-3.28, 4.87, 1.68], "N129": [-2.66, 5.38, -1.69]}}, {"charge": "0", "net_spin_moment_mu_B": 1, "atoms": [{"atom": "S267", "bonds_angstrom": {"Ga141": 2.349, "Ga149": 2.37}, "bond_angles_degrees": [76.3], "iao_charge": 0.04}, {"atom": "Ga141", "bonds_angstrom": {"N125": 1.938, "N123": 1.94, "N126": 1.964, "S267": 2.349}, "bond_angles_degrees": [85.1, 103.4, 105.5, 107.7, 112.8, 140.2], "iao_charge": 0.78, "iao_charge_in_the_clean_stack": 0.65}, {"atom": "Ga149", "bonds_angstrom": {"N123": 1.942, "N135": 1.959, "N133": 1.968, "S267": 2.37}, "bond_angles_degrees": [84.5, 100.7, 107.5, 109.9, 111.8, 139.1], "iao_charge": 0.79, "iao_charge_in_the_clean_stack": 0.98}, {"atom": "O152", "bonds_angstrom": {"Si201": 1.615, "Ga148": 1.827}, "bond_angles_degrees": [127.3], "iao_charge": -0.84, "iao_charge_in_the_clean_stack": -0.81}], "new_bonds_angstrom": {"Ga141–S267": 2.35, "Ga149–S267": 2.37}, "broken_bonds_angstrom": {"Ga149–O152": 3.12}, "largest_move_of_a_host_atom_angstrom": {"within 5 Å": 0.98, "beyond": 0.32}, "hirshfeld_spins": {"S267": 0.67, "O152": 0.13, "O154": 0.12}, "hyperfine_couplings_MHz": [{"atom": "S267", "isotope": "S-33", "isotropic": 26.9, "principal_values": [-52.8, -49.7, 183.3]}, {"atom": "O152", "isotope": "O-17", "isotropic": -81.1, "principal_values": [-124.2, -59.7, -59.3]}, {"atom": "O154", "isotope": "O-17", "isotropic": -51.8, "principal_values": [-93.3, -31.1, -31.0]}, {"atom": "Ga141", "isotope": "Ga-69", "isotropic": -75.4, "principal_values": [-82.2, -72.8, -71.3]}], "localised_orbitals": [{"eV": -0.03, "spin": "down", "filling": 1.0, "share_on_the_near_atoms": 0.69, "largest_shares": {"S267": 0.35, "N123": 0.17}}, {"eV": 0.48, "spin": "up", "filling": 1.0, "share_on_the_near_atoms": 0.92, "largest_shares": {"S267": 0.51, "O152": 0.17, "O154": 0.16}}, {"eV": 3.06, "spin": "down", "filling": 0.0, "share_on_the_near_atoms": 0.92, "largest_shares": {"S267": 0.58, "O152": 0.12, "O154": 0.11}}], "included_correction_for_periodic_images_eV": 0.0}, {"charge": "−1", "net_spin_moment_mu_B": 0, "atoms": [{"atom": "S267", "bonds_angstrom": {"Ga149": 2.311, "Ga142": 2.373, "Ga141": 2.393}, "bond_angles_degrees": [75.2, 76.5, 80.1], "iao_charge": -0.21}, {"atom": "Ga141", "bonds_angstrom": {"N123": 1.932, "N126": 1.946, "N125": 1.973, "S267": 2.393}, "bond_angles_degrees": [89.0, 92.6, 104.4, 107.6, 112.7, 148.7], "iao_charge": 0.81, "iao_charge_in_the_clean_stack": 0.65}, {"atom": "Ga137", "bonds_angstrom": {"N124": 1.89, "N132": 1.898, "N121": 1.929}, "bond_angles_degrees": [110.3, 114.9, 117.9], "iao_charge": 0.98, "iao_charge_in_the_clean_stack": 0.98}, {"atom": "O151", "bonds_angstrom": {"Si191": 1.618, "Ga140": 1.882}, "bond_angles_degrees": [133.1], "iao_charge": -0.85, "iao_charge_in_the_clean_stack": -0.81}, {"atom": "Ga142", "bonds_angstrom": {"N126": 1.956, "N135": 2.017, "N121": 2.036, "S267": 2.373}, "bond_angles_degrees": [86.4, 93.0, 100.5, 104.4, 106.9, 158.3], "iao_charge": 0.84, "iao_charge_in_the_clean_stack": 0.97}, {"atom": "O154", "bonds_angstrom": {"Si178": 1.649, "Ga144": 1.942}, "bond_angles_degrees": [134.8], "iao_charge": -0.85, "iao_charge_in_the_clean_stack": -0.88}, {"atom": "Ga149", "bonds_angstrom": {"N123": 1.957, "N135": 1.966, "N133": 1.967, "S267": 2.311}, "bond_angles_degrees": [89.3, 90.8, 107.4, 108.6, 111.7, 146.5], "iao_charge": 0.78, "iao_charge_in_the_clean_stack": 0.98}, {"atom": "O152", "bonds_angstrom": {"Si201": 1.6, "Ga148": 1.81}, "bond_angles_degrees": [123.3], "iao_charge": -0.88, "iao_charge_in_the_clean_stack": -0.81}], "new_bonds_angstrom": {"Ga141–S267": 2.39, "Ga142–S267": 2.37, "Ga144–O154": 1.94, "Ga149–S267": 2.31}, "broken_bonds_angstrom": {"Ga137–O151": 2.59, "Ga142–O154": 2.3, "Ga149–O152": 3.22}, "largest_move_of_a_host_atom_angstrom": {"within 5 Å": 1.34, "beyond": 0.5}, "localised_orbitals": [{"eV": 0.42, "spin": "both", "filling": 1.0, "share_on_the_near_atoms": 0.81, "largest_shares": {"S267": 0.36, "N123": 0.12, "O154": 0.08, "O152": 0.07}}, {"eV": 0.59, "spin": "both", "filling": 1.0, "share_on_the_near_atoms": 0.83, "largest_shares": {"S267": 0.44, "N135": 0.1, "N126": 0.07}}], "included_correction_for_periodic_images_eV": 0.12}], "higher_forms_with_the_passivant": {"charge +1": {"r²SCAN": [{"eV_higher": 0.03, "net_spin_moment_mu_B": 0, "new_bonds_angstrom": {"Ga141–S267": 2.41, "Ga149–S267": 2.45, "O152–S267": 1.87}, "broken_bonds_angstrom": {"Ga136–O153": 2.86, "Ga149–O152": 2.91}}]}}, "charges_tried_and_not_held_with_the_passivant": {"r²SCAN": {"+3": "a hole lay in the stack's own filled states, wholly or in part"}}, "run_times": ["r²SCAN relaxation in our DFT code, 6 runs (265 to 266 atoms): 59 to 229 s each on 16 vCPUs (AMD EPYC).", "search of the defect's forms with the learned potential PET-MAD, 3 runs (265 to 266 atoms): 216 to 280 s each on 16 vCPUs (AMD EPYC).", "r²SCAN single point with a search for lower states in our DFT code, 4 runs (265 to 266 atoms): 127 to 326 s each on 16 vCPUs (AMD EPYC).", "r²SCAN rough single points on the proposed forms in our DFT code, 6 runs (265 to 266 atoms): 29 to 190 s each on 16 vCPUs (AMD EPYC, AMD EPYC 9755, Intel Xeon 6975P-C).", "HSE06 relaxation in our DFT code (266 atoms): 371 s on 16 vCPUs (AMD EPYC).", "HSE06 single point with a search for lower states in our DFT code, 4 runs (265 to 266 atoms): 37 to 43 s each on one H200.", "HSE06 relaxation in our DFT code, 3 runs (265 atoms): 15 to 24 s each on one H200.", "r²SCAN relaxation in our DFT code, 16 runs (266 atoms): 13 to 47 s each on one H100.", "relaxations with a learned potential, and not DFT, 8 runs (266 atoms): 7 to 17 s each on one shared H100.", "r²SCAN single point with a search for lower states in our DFT code, 4 runs (266 atoms): 14 to 19 s each on one H100.", "HSE06 relaxation in our DFT code, 8 runs (266 atoms): 20 to 51 s each on one H100.", "HSE06 single point with a search for lower states in our DFT code, 7 runs (266 atoms): 40 to 58 s each on one H100.", "HISS single point with a search for lower states in our DFT code, 4 runs (265 to 266 atoms): 54 to 93 s each on one H200.", "TASK single point with a search for lower states in our DFT code, 4 runs (265 to 266 atoms): 142 to 453 s each on 16 vCPUs (AMD EPYC).", "HISS single point with a search for lower states in our DFT code, 7 runs (266 atoms): 54 to 69 s each on one H100.", "TASK single point with a search for lower states in our DFT code, 7 runs (266 atoms): 15 to 18 s each on one H100."]}